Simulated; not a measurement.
{"formula": "VNiPt14", "space_group": "P4/mmm", "property": "electric field gradients and quadrupole couplings", "method": {"name": "r²SCAN", "program": "dft", "known_error": "In our tests on 74 crystals, none a known magnet or with a U, 83 quadrupole couplings lay typically 10% from the measured ones, but small ones can be far off, and in four salts with nearly degenerate d orbitals Fe's Mössbauer splittings were mostly 1.6 to 3 times too large."}, "notes": ["Spin–orbit coupling is left out, which can move the gradients at and beside Pt. In our tests it moved some heavy elements' by next to nothing, and Bi's in Bi₂Se₃ by over half.", "The gradients are those of the magnetic state, whose order, uneven filling of the orbitals or slight distortion can give a site a gradient or an asymmetry that the structure's symmetry forbids.", "The remaining notes are on the crystal's structure and ground state.", "r²SCAN can give a metal moments that are too large, or that the real one lacks, and can choose the wrong order."], "caution": "Some of these results are doubtful; see the notes after them.", "values": {"sites": null}, "structure": {"cell": {"a": 5.509, "c": 7.85}, "sites": [["V", "1a", 0, 0, 0], ["Ni", "1c", 0.5, 0.5, 0], ["Pt", "1b", 0, 0, 0.5], ["Pt", "1d", 0.5, 0.5, 0.5], ["Pt", "2e", 0, 0.5, 0.5], ["Pt", "2f", 0, 0.5, 0], ["Pt", "8r", 0.2494, 0.2494, 0.2401]], "relaxed_in": "r²SCAN", "starting_structure": "a calculated one from the Alexandria database"}, "ground_state": {"method": "r²SCAN", "program": "dft", "energy_above_hull_meV_per_atom": 19, "magnetic_order": "antiferromagnetic"}, "notes_on_the_results": {"notes": ["The gradients are for atoms at rest. Vzz is the tensor's principal value of largest size, in 10²¹ V/m², and η its asymmetry. A site's number counts its element's sites in the structure's order. None is given as a value, since a gradient at Pt didn't settle.", "The gradient at Pt1 didn't settle, since its Vzz of about −0.19 changes by 0.15 on a coarser mesh of k-points.", "At Pt2, Vzz = −2.56 along c and η = 0. A coarser mesh of k-points changes it by 11%.", "The gradient at Pt3 didn't settle, since its Vzz of about +2.83 changes by 0.89 on a coarser mesh of k-points.", "At Pt4, Vzz = +8.51 at right angles to c (towards a neighbouring V) and η = 0.34.", "At Pt5, Vzz = +2.96 along its bonds to Pt and V and η = 0.13.", "By Löwdin's projections, Pt2's d orbitals hold 9.03 electrons, and dxy + dx²−y² − (dxz + dyz)/2 − dz² is −0.10, with z along the axis of Vzz; Pt4's d orbitals hold 8.91 electrons, and dxy + dx²−y² − (dxz + dyz)/2 − dz² is +0.04, with z along the axis of Vzz; Pt5's d orbitals hold 8.94 electrons, and dxy + dx²−y² − (dxz + dyz)/2 − dz² is +0.01, with z along the axis of Vzz. These counts move charge from anions to cations, so they compare only between sites with like neighbours, and to about 0.03 electron. A positive imbalance makes Vzz more positive, but uneven p orbitals, which aren't counted, often outweigh it.", "Vzz at other sites: V −0.98, Ni +7.79.", "At another element's site that isn't called unsure, a coarser mesh of k-points may change the gradient by up to a quarter, or by 0.04 × 10²¹ V/m² where it is small."]}, "run_times": {"this_property": ["r²SCAN single point with electric field gradients, 2 runs (32 atoms, 200 k-points, spin-polarised, 800 eV cutoff): 3.4 to 4.4 min each on 32 vCPUs (Intel Xeon).", "r²SCAN single point with electric field gradients, 2 runs (32 atoms, spin-polarised, 800 eV cutoff): 2.7 min (200 k-points) and 4.1 min (128 k-points) on 16 vCPUs.", "r²SCAN single point (32 atoms, 432 k-points, spin-polarised): 5.3 min on 16 vCPUs (Intel Xeon).", "Together these used 7.4 vCPU-hours."]}}